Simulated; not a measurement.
{"step": "SiO* → O* + Si*", "covered_by": "O*, 16 in the cell, or 11.8 a nm²", "face": "Mo₃Si(110)", "about": "Part of a network of reactions for the thermal atomic layer deposition of Mo3Si on itself. The slab was cut from the crystal at rev-vdW-DF2's lattice (a = 4.891 Å), and is 6.7 Å thick, with its lowest 44% of atoms held and Si outermost. In rev-vdW-DF2 it had the lowest surface energy of 15 endings of 5 low-index faces that aren't polar, each in its smallest cell, at chemical potentials midway between those of the film's equilibria with its two neighbouring solids. In rev-vdW-DF2's tests of this slab with Cl, CO and an adatom, a finer k-mesh than the energies' moved an energy of adsorption by up to 0.008 eV (0.5%), a wider cell (where the site was the same) by 0.005 eV (0.3%), and more held layers by 0.05 eV (3.1%), where the percentages are of those energies' mean size.", "method": "Plane-wave PAW DFT in our DFT code. rev-vdW-DF2 made the structures and vibrations, from starts that learned potentials proposed, and r²SCAN+rVV10, optB88-vdW and RPBE are single points on those structures. optB88-vdW is close kin to rev-vdW-DF2, so their agreement shows little. RPBE has no dispersion, so it binds large fragments too weakly, to the slab and to each other. A star marks what is adsorbed. Energies are electronic, with no zero-point energy unless they say so. PET-MAD ran with D3 dispersion. The slab is Mo48Si24, with its lowest 32 atoms held, in a cell of 1.35 nm² by 22.5 Å, with a dipole correction. Its k-mesh is 2×2 shifted for structures and 3×3 shifted for energies, which are extrapolated from a Gaussian smearing of 0.2 eV. Each energy had a search for lower electronic states. rev-vdW-DF2's also tested for a magnet, and the other methods have spin only where it found one. In a bond or a structure the slab's atoms are marked (s) and the layer's (l), and z is from the slab's highest atom under the layer alone. Atoms count as bonded within 1.22 times the sum of their covalent radii plus 0.1 Å, and hollows of different stacking aren't told apart. Wavenumbers are with the slab held still, so by the reduced mass the stretch of a bond to one of its atoms is too low, by up to about half where that atom is much the lighter. The layer is held still too, so the stretch of a heavy atom's bond to one of its light atoms can be several times too low. The layer's copies are spectators, and whatever the equation names is added to them. Every structure has that same count, which stay whole on the slab but are arranged anew, and its energy is taken against the layer alone, as its own search arranged it, which needn't be the lowest way. What is added can squeeze the spectators into the rest of a small cell, which can cost more than on a wide face at this coverage. Only a metal atom that is added, bare or in a complex, may bond to spectators, and not if one of its ligands is their like. Any other bond to one counts as another species, and so as another step. Whether such a layer would form, or last at a process's temperature, isn't tested here. Each reactant and product is at its lowest found, in a cell of its own with the whole layer.", "the_layer_alone_in_rev-vdW-DF2": {"copies_by_their_bonds": {"O to 2 Mo and 1 Si": 14, "O to 2 Si": 2}, "it_rebuilds_the_face": "It moves atoms of the slab by up to about 1.1 Å."}, "search": "The learned potential PET-MAD began 18 scans and 40 guesses with the bonds half made, tried tops in 64 further arrangements of the spectators, and refined the lowest. DFT tried 3 of its lowest paths, and a lower one may exist. Moves between sites, of the spectators too, are taken to be faster than the step.", "known_errors": ["Against 15 barriers of small molecules on Ru, Rh, Ir and NiAl, derived from measurements (three are those of functionals that match molecular beams, one of them RPBE), the mean absolute error was 0.41 eV (46% of the mean size) in rev-vdW-DF2, 0.50 (55%) in r²SCAN+rVV10, 0.35 (39%) in optB88-vdW and 0.16 (18%) in RPBE. On average rev-vdW-DF2 put the 7 from the gas 0.56 eV (77%) too low, the 5 splittings on the surface 0.29 eV (31%) too low and the 3 recombinations 0.28 eV (22%) too high. In rev-vdW-DF2, 29 differences between them of over 0.2 eV (0.87 on average) were 58% off, and 86% had the right sign. So rev-vdW-DF2 missed our pass mark (0.2 eV and 25%, with differences under 50% off and 85% right in sign). RPBE met it. Trends between faces are barely tested. No measured case had a halogen, a precursor or a large ligand, or was on Mo or a silicide.", "No measured case had B, Si, P, a bare cluster or a C–C scission, and the error in an energy of formation grows with each atom.", "That check is of clean faces. Among spectators only two values were checked, water's binding among O on Ru and CO's barrier to burning among O on Rh (with 0.44 of a layer, against the measured 0.5), and the mean absolute error was 0.18 eV (20% of the mean size) in rev-vdW-DF2, 0.33 (37%) in r²SCAN+rVV10, 0.18 (21%) in optB88-vdW and 0.27 (30%) in RPBE. These are too few for a pass.", "A lower arrangement may exist. A fragment that is no step's reactant has seldom had such a start.", "Of 161 random states and tops on covered faces, a search twice as long from another seed found one lower by over 0.1 eV for 29 (18%), by 1.12 eV at most, and only a higher one for 25. It found one for 1 of the 2 that had none.", "In 14 random cases with no spin in the narrower cells, VASP's r²SCAN+rVV10 gave the saddles' heights over their two ends within 0.008 eV of this program's on average (1.0% of their mean size), and 0.04 eV at worst."], "outcome": "The top is a saddle that was converged on DFT's forces, with a negative curvature along its mode. DFT relaxations from its two sides gave the structures before and after it. Those could stop at 0.05 eV/Å, so either may be a shelf and no true minimum.", "top_above_the_reactants_eV": {"covered": {"r²SCAN+rVV10": 1.27, "optB88-vdW": 1.43}, "clean": {"rev-vdW-DF2": 0.72, "r²SCAN+rVV10": 0.84, "optB88-vdW": 0.72, "RPBE": 0.93}}, "top_above_the_free_molecule_eV": {"covered": {"r²SCAN+rVV10": -1.45, "optB88-vdW": -0.75, "RPBE": -0.19, "signs": "agree"}, "clean": {"rev-vdW-DF2": -1.97, "r²SCAN+rVV10": -2.27, "optB88-vdW": -1.8, "RPBE": -1.23}}, "top_above_the_products_eV": {"covered": {"optB88-vdW": 0.93, "RPBE": 0.82}, "clean": {"rev-vdW-DF2": 0.57, "r²SCAN+rVV10": 0.6, "optB88-vdW": 0.57, "RPBE": 0.67}}, "reaction_energy_eV": {"covered": {"rev-vdW-DF2": 0.39, "r²SCAN+rVV10": 0.21, "optB88-vdW": 0.5, "RPBE": 0.47, "range": "0.29 eV, 74% of their mean size (0.29 eV without RPBE)", "signs": "agree"}, "clean": {"rev-vdW-DF2": 0.15, "r²SCAN+rVV10": 0.24, "optB88-vdW": 0.15, "RPBE": 0.25}}, "rise_of_the_top_from_the_clean_face_eV": {"r²SCAN+rVV10": 0.82, "optB88-vdW": 1.05, "RPBE": 1.04, "signs": "agree"}, "rates": {"about": "By transition-state theory, at kT/h over the highest in free energy of the top and the two sides, with no tunnelling, diffusion or count of equivalent paths. Where two fragments meet, a constant is per site, and is to be multiplied by both coverages. The adsorbate's atoms vibrate harmonically on a rigid slab, with imaginary modes and those under 50 cm⁻¹ raised to that, which understates the entropy of what is loosely bound. They leave out the layer's own vibrations and the entropy of its arrangements.", "°C": [200, 300, 400], "forward": {"rev-vdW-DF2_zero_point_change_to_the_top_eV": -0.03, "rev-vdW-DF2_prefactor_over_the_top_at_300_°C_per_s": "5.1e+12", "log10_rate_constant_per_s": {"rev-vdW-DF2": [-0.7, 1.7, 3.3], "r²SCAN+rVV10": [-0.5, 1.8, 3.5], "optB88-vdW": [-2.3, 0.4, 2.2], "RPBE": [-0.7, 1.6, 3.3], "range": [1.8, 1.4, 1.3], "range_without_RPBE": [1.8, 1.4, 1.3]}}, "backward": {"rev-vdW-DF2_zero_point_change_to_the_top_eV": -0.03, "rev-vdW-DF2_prefactor_over_the_top_at_300_°C_per_s": "6.7e+12", "log10_rate_constant_per_s": {"rev-vdW-DF2": [3.5, 5.2, 6.3], "r²SCAN+rVV10": [1.8, 3.8, 5.1], "optB88-vdW": [3.1, 4.9, 6.1], "RPBE": [4.4, 5.9, 6.9], "range": [2.6, 2.1, 1.8], "range_without_RPBE": [1.7, 1.4, 1.2]}}, "from_the_gas": {"about": "Of an ideal gas that is trapped at every collision, and then either leaves or takes this step, on 15 sites a nm². It assumes a free way to where the path begins, which may be a ready hole in the layer, so the real chance may be orders of magnitude lower.", "collisions_per_site_and_s_at_10_Pa": [12000.0, 11000.0, 10000.0], "log10_chance_per_collision_if_the_way_in_is_free": {"rev-vdW-DF2": [0.0, 0.0, 0.0], "r²SCAN+rVV10": [0.0, 0.0, 0.0], "optB88-vdW": [0.0, 0.0, 0.0], "RPBE": [-2.5, -2.7, -2.8], "range": [2.5, 2.7, 2.8], "range_without_RPBE": [0.0, 0.0, 0.0]}}}, "in_rev-vdW-DF2": {"apart": {"SiO*": "O to 1 Si; Si to 3 Mo and 3 Si", "O*": "O to 1 Mo and 1 Si", "Si*": "Si to 3 Mo and 3 Si"}, "along_the_path": {"before": {"eV_against_the_top_on_the_structures_mesh": -0.38, "parting_O1–Si2_Å": 1.69, "bonded": "O to 1 Si; Si to 3 Mo and 3 Si"}, "top": {"eV_against_the_top_on_the_structures_mesh": 0.0, "parting_O1–Si2_Å": 2.41, "bonded": "O to 1 Mo and 1 Si; Si to 3 Mo and 3 Si"}, "after": {"eV_against_the_top_on_the_structures_mesh": -0.01, "parting_O1–Si2_Å": 2.68, "bonded": "O to 1 Mo and 1 Si; Si to 3 Mo and 3 Si"}}, "at_the_top": {"bonds_to_the_slab_Å": {"O1–Si(s)": [1.63], "O1–Mo(s)": [2.2], "Si2–Si(s)": [2.48, 2.55, 2.93], "Si2–Mo(s)": [2.56, 2.61, 2.74]}, "bader_charge_e": -1.36, "bader_charges_e": {"O1": -1.37, "Si2": 0.01}, "work_function_eV": {"the_layer_alone": 5.89, "with_it": 6.18}, "wavenumbers_cm-1": "69 200 233 269 315 704", "to_the_nearest_spectators_Å": ["O1–O(l) 2.67", "O1–O(l) 2.90", "O1–O(l) 3.09"], "structure_Å": "O1 0.00 0.00 0.39; Si2 2.04 1.27 0.18; Mo(s) -1.62 -0.21 -1.08; Si(s) 1.07 -0.95 -0.40; Mo(s) 2.94 -0.03 -2.06; Mo(s) 0.92 1.39 -2.18; Mo(s) 3.51 2.96 -1.05; Si(s) 0.13 2.95 -0.06; Si(s) 4.83 0.71 -0.50; O(l) -1.80 -1.96 0.24; O(l) -1.17 2.59 0.96; O(l) -3.04 0.56 0.32"}}, "doubts": ["The barrier to getting through the layer from the gas has no estimate here, and may be what limits this step.", "Some of these results are doubtful; see the notes after them."], "notes_on_the_results": {"doubts": ["SiO*, with the layer, moves an atom of the slab by about 1.09 Å, so it doesn't simply lie on the face as that was cut.", "O*, with the layer, moves an atom of the slab by about 1.15 Å, so it doesn't simply lie on the face as that was cut.", "Si*, with the layer, moves an atom of the slab by about 1.08 Å, so it doesn't simply lie on the face as that was cut.", "On a rigid slab the saddle has no imaginary mode, so its lowest one is left out of the rates.", "The top, with the layer, moves an atom of the slab by about 1.16 Å, so it doesn't simply lie on the face as that was cut."]}, "run_times": ["a search for a fragment's layers with the learned potential PET-MAD (104 atoms): 3,660 s on 16 vCPUs (AMD EPYC).", "anneals by molecular dynamics, and relaxations with a learned potential, and not DFT (88 atoms): 90 s on one shared H100.", "relaxations with a learned potential, and not DFT (88 atoms): 2 s on one shared H100.", "rev-vdW-DF2 relaxation of a slab in our DFT code, 5 runs (88 atoms): 60 to 128 s each on 16 vCPUs (AMD EPYC).", "rev-vdW-DF2 single point on a slab in our DFT code, with a search for lower electronic states, 3 runs (88 to 90 atoms): 33 to 503 s each on 16 vCPUs (AMD EPYC, Intel Xeon).", "a search for a fragment's poses with the learned potential PET-MAD (74 atoms): 192 s on 16 vCPUs (AMD EPYC).", "a search for a step's saddles with the learned potential PET-MAD, 2 runs (74 to 90 atoms): 311 to 1,669 s each on 16 vCPUs (AMD EPYC, Intel Xeon).", "a search for a fragment's poses among spectators with the learned potential PET-MAD (90 atoms): 551 s on 16 vCPUs (AMD EPYC).", "rev-vdW-DF2 search for a saddle and its ends in our DFT code, with the learned potential PET-MAD choosing the steps (90 atoms): 800 s on 16 vCPUs (Intel Xeon).", "r²SCAN+rVV10 single point on a slab in our DFT code, with a search for lower electronic states, 2 runs (88 to 90 atoms): 220 to 322 s each on 16 vCPUs (AMD EPYC, Intel Xeon).", "optB88-vdW single point on a slab in our DFT code, with a search for lower electronic states, 2 runs (88 to 90 atoms): 63 to 116 s each on 16 vCPUs (AMD EPYC, Intel Xeon).", "RPBE single point on a slab in our DFT code, with a search for lower electronic states, 2 runs (88 to 90 atoms): 64 to 158 s each on 16 vCPUs (AMD EPYC, Intel Xeon).", "rev-vdW-DF2 force constants of an adsorbate by finite differences in our DFT code (90 atoms): 333 s on 16 vCPUs (Intel Xeon)."]}